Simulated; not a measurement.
{"formula": "Co3(PO4)2", "space_group": "P2_1/c", "property": "Bader charges", "method": {"name": "r²SCAN+U (U = 2.3 eV on Co), with Bader's analysis of the density", "program": "our DFT code", "known_error": "In our tests on over 100 crystals, our DFT code's and VASP's mean charges of an element differed by 0.01 e in the median, and by about 0.3 e at most, in perchlorates, where our DFT code's match a calculation with all the electrons."}, "notes": ["A Bader charge is not an oxidation state: in a salt it's usually smaller, and in an alloy it also counts how the atoms share the space.", "Our own script averages the atoms' charges, and gives any maximum of the density on a bond between two like atoms of a non-metal or metalloid to those atoms.", "The remaining notes are on the crystal's structure and ground state.", "In our tests on oxides, the gap in r²SCAN with a U missed measured ones by 0.5 eV on average, and was about as often too wide as too narrow.", "r²SCAN+U can choose the wrong magnetic order, or give one to a crystal that really has none."], "caution": "The crystal's structure or ground state is in some doubt; see the notes after the results.", "values": {"mean_charges_e": {"Co": 1.47, "P": 3.86, "O": -1.52}, "mean_basin_volumes_Å3": {"Co": 9.8, "P": 2.8, "O": 13.8}}, "structure": {"cell": {"a": 5.942, "b": 4.758, "c": 10.297, "beta": 91.35}, "sites": [["Co", "2a", 0, 0, 0], ["Co", "4e", 0.2636, 0.0166, 0.7253], ["P", "4e", 0.2428, 0.5718, 0.9034], ["O", "4e", 0.0302, 0.7237, 0.8403], ["O", "4e", 0.2251, 0.2509, 0.8974], ["O", "4e", 0.25, 0.6854, 0.043], ["O", "4e", 0.4354, 0.6833, 0.8204]], "relaxed_in": "r²SCAN+U (U = 2.3 eV on Co)", "starting_structure": "a calculated one from the Materials Project"}, "ground_state": {"method": "r²SCAN+U", "program": "our DFT code", "energy_above_hull_meV_per_atom": 5, "magnetic_order": "ferrimagnetic", "kind_of_order_is_decided_in_this_method": false}, "notes_on_the_results": {"notes": ["The remaining notes are on the crystal's structure and ground state.", "The crystal lies 5 meV per atom above another structure of this formula, a measured one (COD 1536087) in space group P2_1/c too but with its atoms arranged differently.", "The magnetic order is undecided, since the lowest states are too close to rank with confidence.", "The gap depends on the order: in r²SCAN+U and on the same k-points, another state, with opposed spins and no net moment, has a gap that is 0.09 eV wider."]}, "run_times": {"this_property": ["Our DFT code, r²SCAN+U single point with Bader charges (26 atoms, 128 k-points, spin-polarised): 2.2 min on 16 vCPUs (AMD EPYC)."]}}